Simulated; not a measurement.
{"formula": "BaCa2Mg9", "space_group": "R-3m", "property": "optical response and colour of a metal", "method": {"name": "r²SCAN", "program": "dft", "known_error": "In our tests on 21 metals, its reflectance near 633 nm missed the measured one by 4 percentage points in the median, but by 19 to 28 in copper, TiN and AuAl₂, and in an earlier test by 38 in VN."}, "notes": ["The spectrum is that of independent particles, without local fields or spin–orbit coupling. The free electrons' damping isn't calculated, but taken as 0.1 eV. The transitions between bands are smeared by 0.1 eV, and their lifetimes, which would smooth peaks and dips, are left out.", "A reflectance is a flat surface's at normal incidence, and the colour is that of its mirror reflection in daylight. They and ε are means over polarisations. The film is free-standing and has that mean ε, and the sunlight is AM1.5G. The sphere is far smaller than the wavelength, and a value for a range is a mean over photon energy.", "The lowest plasmon is taken as the first energy at which ε₁ rises through zero with an ε₂ under 2, or under 5 if that zero is sharp. The strongest peak of energy loss can lie far higher. Over 8 eV ε₁ often grazes zero, so the plasmon can be many eV wide, and another zero could have counted. Its energy hasn't been tested against measurement."], "structure": {"cell": {"a": 6.287, "c": 30.186}, "sites": [["Ba", "3a", 0, 0, 0], ["Ca", "6c", 0, 0, 0.1446], ["Mg", "3b", 0, 0, 0.5], ["Mg", "6c", 0, 0, 0.3338], ["Mg", "18h", 0.165, 0.835, 0.2488]], "relaxed_in": "r²SCAN", "starting_structure": "a calculated one from the Alexandria database"}, "values": {"unscreened_plasma_energy_of_free_electrons_eV": 3.92, "polarisation_of_plasmon_and_onset": "none, as they are those of the mean ε", "lowest_plasmon_eV": 9.72, "interband_onset_eV": null, "reflectance_percent": {"450 nm": 68, "550 nm": 70, "633 nm": 73, "650 nm": 73}, "permittivity_at_633_nm": {"ε1": -13, "ε2": 11}, "interband_ε2": {"0.5 eV": 91, "0.75 eV": 61, "1 eV": 40, "1.25 eV": 27, "1.5 eV": 15, "2 eV": 11, "3 eV": 5.6, "5 eV": 1.9}, "plasmonic_quality_−ε1/ε2_at_633_nm": 1.2, "colour_CIELAB": {"L*": 87, "a*": 0, "b*": 2, "C*": 2}, "sunlight_absorbed_by_an_opaque_piece_percent": 25, "daylight_through_a_10_nm_film_percent": 35, "width_of_hyperbolic_range_eV": 0.0, "absorption_of_a_small_sphere_in_water_um2_per_um3": {"400 to 700 nm": 24, "700 to 1350 nm": 3.5}, "mean_interband_ε2_from_800_to_2500_nm": 44}, "ground_state": {"method": "r²SCAN", "program": "dft", "energy_above_hull_meV_per_atom": 6, "magnetic_order": "none"}, "notes_on_the_results": {"notes": ["The free electrons' plasma energy is 3.92 eV (3.9 across c and 4.0 along c). With the transitions between bands, the lowest plasmon lies at 9.72 eV, where the mean ε₁ rises through zero and ε₂, with the free electrons' part, is 0.12.", "The mean ε₂ of the transitions between bands is already over 1 at 0.3 eV, the lowest energy that is looked at, so no onset is given. A clear window, in which it stays under 1 just above the plasmon, is looked for only where the plasmon lies under 5 eV.", "At 633 nm, depending on the polarisation, it reflects 71% across c and 76% along c, a contrast of 5 points.", "The absorption of a small sphere of it in water has no strong, clear peak between 0.5 and 5 eV, but rises to 241 μm² per μm³ by 5 eV. The sphere's plasmon needs ε₁ near −3.5 and a small ε₂."]}, "run_times": {"this_property": ["r²SCAN single point with independent-particle optics (12 atoms, 196 k-points, 172 bands, k·p interpolation between the k-points): 1.9 min on 4 vCPUs (AMD EPYC)."]}}